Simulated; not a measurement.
{"formula": "RuIrZn6", "space_group": "Pmm2", "property": "electric field gradients and quadrupole couplings", "method": {"name": "r²SCAN", "program": "dft", "known_error": "These runs use's own PAW data, which differ from the ground state's."}, "notes": ["The gradients are for atoms at rest. Vzz is the tensor's principal value of largest size. A coupling is the size of eQVzz/h, for the isotope's tabulated quadrupole moment Q (Stone, IAEA, INDC(NDS)-0833, 2021). A site's number counts its element's sites in the structure's order.", "Spin–orbit coupling is left out, which can move the gradients at and beside Ir. In our tests it moved some heavy elements' by next to nothing, and Bi's in Bi₂Se₃ by over half.", "At Ru, Zn1, Zn2, Zn3 and Zn4, a coarser mesh of k-points may change the gradient by up to a quarter, or by 0.04 × 10²¹ V/m² where it is small."], "values": {"sites": {"Ru": {"Vzz_1e21_V_per_m2": -2.08, "asymmetry": 0.6, "isotope": "101Ru", "quadrupole_coupling_size_MHz": 23.2, "highest_NQR_line_MHz": 6.54}, "Ir": {"Vzz_1e21_V_per_m2": -5.95, "asymmetry": 0.19, "Vzz_axis": "along c", "isotope": "191Ir", "quadrupole_coupling_size_MHz": 117, "highest_NQR_line_MHz": 59.1}, "Zn1": {"Vzz_1e21_V_per_m2": 4.94, "asymmetry": 0.59, "isotope": "67Zn", "quadrupole_coupling_size_MHz": 14.6, "highest_NQR_line_MHz": 4.12}, "Zn2": {"Vzz_1e21_V_per_m2": 5.53, "asymmetry": 0.62, "isotope": "67Zn", "quadrupole_coupling_size_MHz": 16.3, "highest_NQR_line_MHz": 4.6}, "Zn3": {"Vzz_1e21_V_per_m2": 3.71, "asymmetry": 0.79, "isotope": "67Zn", "quadrupole_coupling_size_MHz": 10.9, "highest_NQR_line_MHz": 3.0}, "Zn4": {"Vzz_1e21_V_per_m2": 3.85, "asymmetry": 0.22, "isotope": "67Zn", "quadrupole_coupling_size_MHz": 11.4, "highest_NQR_line_MHz": 3.38}}}, "structure": {"cell": {"a": 4.25, "b": 5.255, "c": 4.85}, "sites": [["Ru", "1a", 0, 0, 0], ["Ir", "1d", 0.5, 0.5, 0.3231], ["Zn", "1b", 0, 0.5, 0.0104], ["Zn", "1c", 0.5, 0, 0.3072], ["Zn", "2g", 0, 0.2443, 0.5046], ["Zn", "2h", 0.5, 0.2526, 0.8199]], "relaxed_in": "r²SCAN", "starting_structure": "a calculated one from the Open Quantum Materials Database"}, "ground_state": {"method": "r²SCAN", "program": "dft", "energy_above_hull_meV_per_atom": 28, "magnetic_order": "none"}, "notes_on_the_results": {"notes": ["By Löwdin's projections in the DFT code, Ir's d orbitals hold 8.64 electrons, and dxy + dx²−y² − (dxz + dyz)/2 − dz² is +0.01, with z along the axis of Vzz. These counts move charge from anions to cations, so they compare only between sites with like neighbours, and to about 0.03 electron. A positive imbalance makes Vzz more positive, but uneven p orbitals, which aren't counted, often outweigh it.", "The gradient at Ir is less sure than the known error says."]}, "run_times": {"this_property": ["r²SCAN single point with electric field gradients (8 atoms, 3,640 k-points): 68 s on 4 vCPUs (Intel Xeon).", "r²SCAN single point with electric field gradients on a coarser k-mesh as a check (8 atoms, 1,760 k-points): 38 s on 4 vCPUs (Intel Xeon).", "r²SCAN single point (8 atoms, 784 k-points): 54 s on 4 vCPUs (AMD EPYC).", "Together these used 11 vCPU-minutes."]}}